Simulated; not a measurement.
{"formula": "C8H14Cl4O5Sn2", "space_group": "P-1", "property": "orbital make-up of the electronic states", "method": {"name": "r²SCAN+rVV10, with Löwdin's projections of the states", "program": "our DFT code", "known_error": "In our tests on 61 crystals, our DFT code and VASP agreed within 0.05 eV on a centre and 1 point on a share nine times in ten, but another choice of orbitals often changes a share by 10 to 60% of itself, and typically moves a centre by 0.1 eV, or by 0.3 for an early metal's d and 0.7 for a metal's p."}, "notes": ["Our DFT code projects the states on free atoms' orbitals, made orthogonal by Löwdin's method, and our own script averages over energy, so counts and shares are approximate.", "A shell's centre is the mean energy of the middle 80% of its filled states, over all its element's atoms, and its marks are the means around their 10% and 90% points. Its count includes its share of the bonds, so a formally empty shell has one too.", "Energies are from the valence-band top, and states are counted down to −12 eV, or −17 for Sn 5s. A shell may have gaps between its marks, so its centre is a mean and needn't be a level. Weight in a distant band can pull a mark far out, and the centre too.", "The shares of the highest filled and the lowest empty state are means over any states that are degenerate with them. Those within 0.3 eV can differ, since a flatter band nearby can outweigh that state.", "The rest of the states lies in shells that aren't named, such as most elements' outer s, or in no orbital, as between the atoms.", "These states are calculated without spin–orbit coupling, which would split Sn 5p.", "The remaining notes are on the crystal's structure and ground state.", "In a crystal of molecules, the gap in r²SCAN+rVV10 was typically 35 to 45% narrower than by G₀W₀ in our tests."], "caution": "Some of these results are doubtful; see the notes after them.", "values": {"filled_shells": {"Sn 5s": {"electrons_per_atom": 1.0, "centre_eV": -5.62, "lower_mark_eV": -10.9, "upper_mark_eV": -1.8}, "Sn 5p": {"electrons_per_atom": 1.3, "centre_eV": -3.74, "lower_mark_eV": -10.8, "upper_mark_eV": -0.7}, "H 1s": {"electrons_per_atom": 0.8, "centre_eV": -5.81, "lower_mark_eV": -11.4, "upper_mark_eV": -2.6}, "C 2p": {"electrons_per_atom": 2.9, "centre_eV": -4.01, "lower_mark_eV": -7.5, "upper_mark_eV": -0.9}, "O 2p": {"electrons_per_atom": 4.8, "centre_eV": -2.9, "lower_mark_eV": -7.0, "upper_mark_eV": -0.5}, "Cl 3p": {"electrons_per_atom": 5.1, "centre_eV": -2.33, "lower_mark_eV": -5.9, "upper_mark_eV": -1.0}}, "shares_within_0.3_eV_of_the_valence_band_top_percent": {"O 2p": 50, "C 2p": 30, "Cl 3p": 10, "H 1s": 2, "Sn 5p": 2, "Sn 5s": 1, "the rest": 5}, "shares_within_0.3_eV_of_the_conduction_band_bottom_percent": {"C 2p": 41, "O 2p": 21, "Cl 3p": 21, "H 1s": 1, "Sn 5s": 1, "Sn 5p": 1, "the rest": 14}, "shares_of_the_highest_filled_state_percent": {"O 2p": 54, "C 2p": 21, "Cl 3p": 18, "Sn 5s": 2, "H 1s": 1, "Sn 5p": 1, "the rest": 4}, "shares_of_the_lowest_empty_state_percent": {"C 2p": 41, "Cl 3p": 21, "O 2p": 20, "H 1s": 2, "Sn 5p": 2, "Sn 5s": 1, "the rest": 14}}, "structure": {"cell": {"a": 8.591, "b": 9.541, "c": 10.919, "alpha": 90.93, "beta": 112.45, "gamma": 97.89}, "sites": [["Sn", "2i", 0.0263, 0.1621, 0.4565], ["Sn", "2i", 0.328, 0.0664, 0.796], ["H", "2i", 0.0754, 0.0444, 0.8826], ["H", "2i", 0.1115, 0.7365, 0.3872], ["H", "2i", 0.1294, 0.6197, 0.5164], ["H", "2i", 0.156, 0.237, 0.2728], ["H", "2i", 0.1664, 0.0548, 0.3036], ["H", "2i", 0.1705, 0.2259, 0.8969], ["H", "2i", 0.2738, 0.783, 0.5492], ["H", "2i", 0.2705, 0.109, 1.0186], ["H", "2i", 0.3087, 0.6029, 1.0071], ["H", "2i", 0.3178, 0.1903, 0.4191], ["H", "2i", 0.3553, 0.9142, 0.1981], ["H", "2i", 0.425, 0.5782, 0.6171], ["H", "2i", 0.4579, 0.0947, 0.2403], ["H", "2i", 0.4916, 1.0322, 0.6377], ["C", "2i", 0.1438, 0.7303, 0.4936], ["C", "2i", 0.186, 0.1616, 0.3491], ["C", "2i", 0.2113, 0.6488, 0.9296], ["C", "2i", 0.1951, 0.1174, 0.9142], ["C", "2i", 0.2862, 0.7883, 0.893], ["C", "2i", 0.362, 0.3733, 0.6849], ["C", "2i", 0.4853, 0.5089, 0.693], ["C", "2i", 0.4728, -0.0158, 0.257], ["O", "2i", 0.1291, 0.0402, 0.6117], ["O", "2i", 0.2084, 0.8317, 0.7797], ["O", "2i", 0.2291, 0.3543, 0.5823], ["O", "2i", 0.4157, 0.8572, 0.9787], ["O", "2i", 0.41, 0.2942, 0.7786], ["Cl", "2i", 0.0629, 0.6938, 0.9966], ["Cl", "2i", 0.1119, 0.5222, 0.7912], ["Cl", "2i", 0.3434, 0.5452, 0.3403], ["Cl", "2i", 0.4388, 0.3929, 0.1503]], "relaxed_in": "r²SCAN+rVV10", "starting_structure": "a measured one from the Crystallography Open Database"}, "ground_state": {"method": "r²SCAN+rVV10", "program": "our DFT code", "energy_above_hull_meV_per_atom": 265, "magnetic_order": "none"}, "notes_on_the_results": {"notes": ["What a shell has below the lowest energy that is counted, as in the 2s bands of N, O and F, is left out, so its count can be short. That limit may run through a band here, so the marks and centres of Sn 5p and H 1s may depend on it.", "The remaining notes are on the crystal's structure and ground state.", "Its volume ends 6% smaller than in the measured structure from which it began. The calculation leaves out thermal and zero-point expansion."]}, "run_times": {"this_property": ["Our DFT code, r²SCAN+rVV10 single point with density of states (66 atoms, 36 k-points, 252-point k-mesh for the density of states): 8.6 min on 16 vCPUs (Intel Xeon)."]}}